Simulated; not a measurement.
{"formula": "La3MgAlS7", "space_group": "P6_3", "property": "self-trapping of a carrier as a small polaron", "of": {"carrier": "electron"}, "method": {"name": "r²SCAN supercell at one k-point, searched from several distortions in PBEsol, with the carrier's self-interaction avoided by taking its energy from an orbital of the distorted, neutral cell and its forces from a run with a twentieth of it", "program": "VASP 6.6.1, with our DFT code for the permittivities", "known_error": "In 34 cases in oxides and halides, of which only three were free holes, it agreed with measurement on whether a carrier traps itself."}, "notes": ["Only a few of the crystal's bonds and sites were distorted, so a trap elsewhere isn't ruled out.", "The remaining notes are on the crystal's structure and ground state.", "The gap in r²SCAN is typically 20 to 30% too narrow, by our tests."], "caution": "Some of these results are doubtful; see the notes after them.", "values": {"trapping_energy_eV": 0.0}, "structure": {"cell": {"a": 10.251, "c": 6.116}, "sites": [["La", "6c", 0.1396, 0.376, 0], ["Mg", "2a", 0, 0, 0.2909], ["Al", "2b", "1/3", "2/3", 0.4201], ["S", "2b", "1/3", "2/3", 0.7834], ["S", "6c", 0.0886, 0.234, 0.5473], ["S", "6c", 0.1031, 0.5833, 0.2743]], "relaxed_in": "r²SCAN", "starting_structure": "a calculated one from the Materials Project"}, "ground_state": {"method": "r²SCAN", "program": "our DFT code", "energy_above_hull_meV_per_atom": 0, "magnetic_order": "none"}, "notes_on_the_results": {"notes": ["The supercell has 48 atoms, and its images lie 10.3 Å apart. In that cell, at one mean-value k-point, away from Γ, VASP relaxed one starting distortion with PBEsol, in which it never bound the electron, and then that one with r²SCAN. In r²SCAN, at that k-point, the undistorted cell's lowest empty orbital is 91% on La and 8% on S, counting only what lies within spheres about the atoms, which would miss much of it if it is s-like.", "No self-trapped electron was found. From the likeliest starting structure it spread too far to count as localised in both functionals, even when the forces that it exerts on the atoms were artificially increased. So the trapping energy is given as 0. A large polaron, wider than the cell, isn't ruled out.", "A starting distortion around a single atom was calculated for La, and for no other element. Much of the conduction-band bottom lies on La, whose 4f levels r²SCAN puts too low, so the result is less certain than usual."]}, "run_times": {"this_property": ["Our DFT code, r²SCAN single point (24 atoms, 36 k-points): 25 s on 4 vCPUs (Intel Xeon).", "Our DFT code, r²SCAN DFPT Γ-point phonons, permittivity and Born charges with their ground state (24 atoms, 36 k-points, further k-points of its own for the field's response): 2.2 min on 16 vCPUs (AMD EPYC).", "pydefect, finite-size charge corrections, 2 runs: 2 s each on 4 vCPUs (AMD EPYC)."]}}